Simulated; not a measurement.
{"step": "Ni(acac)* → Ni* + acac*", "abbreviations": {"acac": "acetylacetonate, C5H7O2"}, "face": "NiSi₂(111)", "about": "Part of a network of reactions for the thermal atomic layer deposition of NiSi2 on itself. The slab was cut from the crystal at rev-vdW-DF2's lattice (a = 5.437 Å), and is 10.9 Å thick, with its lowest 50% of atoms held and Si outermost. In rev-vdW-DF2 it had the lowest surface energy of 18 endings of 9 low-index faces that aren't polar, each in its smallest cell, at chemical potentials midway between those of the film's equilibria with its two neighbouring solids. In rev-vdW-DF2's tests of this slab with Cl, CO and an adatom, a finer k-mesh than the energies' moved an energy of adsorption by up to 0.02 eV (2.5%), a wider cell (where the site was the same) by 0.009 eV (1.1%), and more held layers by 0.01 eV (1.2%), where the percentages are of those energies' mean size.", "method": "Plane-wave PAW DFT in our DFT code. rev-vdW-DF2 made the structures and vibrations, from starts that learned potentials proposed, and r²SCAN+rVV10, optB88-vdW and RPBE are single points on those structures. optB88-vdW is close kin to rev-vdW-DF2, so their agreement shows little, and RPBE has no dispersion, so it binds large fragments too weakly. A star marks what is adsorbed. Each fragment is alone in its cell on a clean face, where a film that grows is crowded and rough. Energies are electronic, with no zero-point energy unless they say so. The slab is Ni36Si72, with its lowest 54 atoms held, in a cell of 1.15 nm² by 30 Å, with a dipole correction. Its k-mesh is 2×2 shifted for structures and 3×3 shifted for energies, which are extrapolated from a Gaussian smearing of 0.2 eV. Each energy had a search for lower electronic states. rev-vdW-DF2's also tested for a magnet, and the other methods have spin only where it found one. Wavenumbers are with the slab held still, so by the reduced mass the stretch of a bond to one of its atoms is too low, by up to about half where that atom is much the lighter. Reactants and products are each at their lowest found, and apart, from runs that aren't among those timed here. Atoms count as bonded within 1.22 times the sum of their covalent radii plus 0.1 Å, and hollows of different stacking aren't told apart.", "search": "The learned potential PET-MAD began 32 scans, and refined the lowest, which it also tried at 24 other places. Another learned potential climbed from 32 copies of the lowest tops. A second search began from a low pose of Ni(acac)* that DFT had relaxed. DFT tried 4 of the lowest paths, and a lower one may exist. Moves between sites and conformers are taken to be faster than the step. One calculator jumped between all these structures, which is the likely cause of any warning on its trajectory's energy.", "known_errors": ["Against 15 barriers of small molecules on Ru, Rh, Ir and NiAl, derived from measurements (three are those of functionals that match molecular beams, one of them RPBE), the mean absolute error was 0.41 eV (46% of the mean size) in rev-vdW-DF2, 0.50 (55%) in r²SCAN+rVV10, 0.35 (39%) in optB88-vdW and 0.16 (18%) in RPBE. On average rev-vdW-DF2 put the 7 from the gas 0.56 eV (77%) too low, the 5 splittings on the surface 0.29 eV (31%) too low and the 3 recombinations 0.28 eV (22%) too high. In rev-vdW-DF2, 29 differences between them of over 0.2 eV (0.87 on average) were 58% off, and 86% had the right sign. So rev-vdW-DF2 missed our pass mark (0.2 eV and 25%, with differences under 50% off and 85% right in sign). RPBE met it. Trends between faces are barely tested. No measured case had a halogen, a precursor or a large ligand, or was on Mo or a silicide.", "In all 26 whole reactions that were checked against tabulated enthalpies (of metal halides, carbonyls and RuO₄), all four methods put the way from the gaseous precursor to the film too far uphill, by a mean 1.6 to 1.9 eV a molecule (47% to 57% of the mean size). Their spread doesn't show this error, and how it's shared among the steps is unknown.", "A random 162 steps were searched again on PET-MAD alone, about three times as hard and from another seed. In rev-vdW-DF2 its top was over 0.1 eV lower (about 14% of a typical barrier) in 24, and that much higher in 11. Only 10 of the lower ones were converged saddles that lead to the products, and those were at most 0.5 eV lower.", "As a test of the program alone, VASP made r²SCAN+rVV10 single points on the same structures for 1099 steps of smaller fragments without spin. Its barriers differed from our DFT code's by a mean 0.004 eV (0.6% of their mean size), and by at most 0.03."], "outcome": "The top is a saddle that was converged on DFT's forces, with a negative curvature along its mode. DFT relaxations from its two sides gave the structures before and after it. Those could stop at 0.05 eV/Å, so either may be a shelf and no true minimum.", "top_above_the_reactants_eV": {"rev-vdW-DF2": 0.26, "r²SCAN+rVV10": 0.28, "optB88-vdW": 0.24, "RPBE": 0.14, "range": "0.14 eV, 61% of their mean size (0.04 eV without RPBE)"}, "reaction_energy_eV": {"rev-vdW-DF2": 0.15, "r²SCAN+rVV10": 0.12, "optB88-vdW": 0.16, "RPBE": -0.02, "range": "0.18 eV, 160% of their mean size (0.04 eV without RPBE)", "signs": "too near zero to tell"}, "rates": {"about": "By transition-state theory, at kT/h over the highest in free energy of the top and the two sides, with no tunnelling, diffusion or count of equivalent paths. Where two fragments meet, a constant is per site, and is to be multiplied by both coverages. The adsorbate's atoms vibrate harmonically on a rigid slab, with imaginary modes and those under 50 cm⁻¹ raised to that, which understates the entropy of what is loosely bound.", "°C": [200, 300, 400], "forward": {"rev-vdW-DF2_zero_point_change_to_the_top_eV": -0.02, "rev-vdW-DF2_prefactor_over_the_top_at_300_°C_per_s": "1.3e+13", "log10_rate_constant_per_s": {"rev-vdW-DF2": [10.5, 11.0, 11.3], "r²SCAN+rVV10": [10.3, 10.8, 11.2], "optB88-vdW": [10.7, 11.1, 11.5], "RPBE": [11.8, 12.0, 12.2], "range": [1.5, 1.2, 1.0], "range_without_RPBE": [0.4, 0.3, 0.3]}}, "backward": {"rev-vdW-DF2_zero_point_change_to_the_top_eV": -0.01, "rev-vdW-DF2_prefactor_over_the_top_at_300_°C_per_s": "1.3e+12", "log10_rate_constant_per_s": {"rev-vdW-DF2": [11.0, 11.2, 11.3], "r²SCAN+rVV10": [10.5, 10.8, 11.0], "optB88-vdW": [11.3, 11.4, 11.5], "RPBE": [10.5, 10.8, 11.0], "range": [0.8, 0.6, 0.5], "range_without_RPBE": [0.8, 0.6, 0.5]}}}, "in_rev-vdW-DF2": {"apart": {"Ni(acac)*": "Ni to 3 Ni and 4 Si; C to 1 Si; O to 1 Si (×2)", "Ni*": "Ni to 3 Ni and 4 Si", "acac*": "O to 1 Si (×2)"}, "along_the_path": {"before": {"eV_against_the_top_on_the_structures_mesh": -0.24, "parting_Ni1–C6_Å": 2.08, "bonded": "Ni to 3 Ni and 4 Si; C to 1 Si; O to 1 Si (×2)"}, "top": {"eV_against_the_top_on_the_structures_mesh": 0.0, "parting_Ni1–C6_Å": 2.97, "bonded": "Ni to 3 Ni and 4 Si; O to 1 Si (×2)"}, "after": {"eV_against_the_top_on_the_structures_mesh": -0.01, "parting_Ni1–C6_Å": 3.29, "bonded": "Ni to 3 Ni and 4 Si; O to 1 Si (×2)"}}, "at_the_top": {"bonds_to_the_slab_Å": {"Ni1–Si(s)": [2.18, 2.27, 2.28, 2.34], "Ni1–Ni(s)": [2.55, 2.56, 2.56], "O7–Si(s)": [1.75], "O15–Si(s)": [1.74]}, "own_bonds_Å": {"C2–C6": 1.5, "C6–O7": 1.34, "C6–C8": 1.4, "C8–C10": 1.4, "C10–C11": 1.49, "C10–O15": 1.32}, "bader_charge_e": -1.54, "bader_charges_e": {"Ni1": -0.35, "C2": 0.02, "C6": 0.6, "O7": -1.32, "C8": -0.01, "C10": 0.65, "C11": 0.01, "O15": -1.34}, "work_function_eV": {"clean": 4.74, "with_it": 3.8}, "d_band_centre_of_the_bonded_atoms_when_clean_eV": -2.67, "largest_move_of_a_slab_atom_Å": 0.29, "wavenumbers_cm-1": "35i 58 72 105 132 140 160 178 192 200 213 221 292 338 352 428 467 519 583 608 819 874 919 980 992 995 1013 1143 1231 1299 1335 1345 1347 1398 1410 1423 1440 1508 2846 2914 2964 2979 3042 3047 3091", "structure_Å": "Ni1 0.00 0.00 0.53; C2 0.68 -1.55 3.59; H3 0.88 -2.42 4.23; H4 1.54 -1.45 2.91; H5 0.60 -0.65 4.22; C6 -0.57 -1.82 2.81; O7 -0.47 -2.79 1.90; C8 -1.79 -1.23 3.17; H9 -1.72 -0.49 3.97; C10 -3.08 -1.46 2.68; C11 -4.26 -0.72 3.20; H12 -4.69 -0.10 2.39; H13 -4.00 -0.07 4.05; H14 -5.05 -1.42 3.50; O15 -3.32 -2.34 1.72; Si(s) 0.04 0.00 -1.65; Ni(s) -1.88 -1.10 -0.80; Ni(s) 1.93 -1.16 -0.67; Ni(s) 0.03 2.21 -0.75; Si(s) -0.09 -2.32 0.25; Si(s) -1.93 1.10 0.07; Si(s) 1.95 1.09 0.08; Si(s) -3.75 -2.26 0.04"}}, "run_times": ["a search for a fragment's poses with the learned potential PET-MAD (123 atoms): 1,473 s on 16 vCPUs (Intel Xeon).", "a search for a step's saddles with the learned potential PET-MAD, 2 runs (123 atoms): 3,315 to 3,703 s each on 16 vCPUs (Intel Xeon).", "rev-vdW-DF2 search for a saddle and its ends in our DFT code, with the learned potential PET-MAD choosing the steps, 2 runs (123 atoms): 1,690 to 2,081 s each on 16 vCPUs (AMD EPYC, Intel Xeon).", "rev-vdW-DF2 relaxation of a slab in our DFT code (108 atoms): 33 s on 16 vCPUs (AMD EPYC).", "rev-vdW-DF2 single point on a slab in our DFT code, with a search for lower electronic states, 3 runs (108 to 123 atoms): 26 to 978 s each on 16 vCPUs (AMD EPYC, Intel Xeon).", "r²SCAN+rVV10 single point on a slab in our DFT code, with a search for lower electronic states, 2 runs (108 to 123 atoms): 154 to 174 s each on 16 vCPUs (AMD EPYC).", "optB88-vdW single point on a slab in our DFT code, with a search for lower electronic states, 2 runs (108 to 123 atoms): 47 to 326 s each on 16 vCPUs (AMD EPYC, Intel Xeon).", "RPBE single point on a slab in our DFT code, with a search for lower electronic states, 2 runs (108 to 123 atoms): 34 to 49 s each on 16 vCPUs (AMD EPYC).", "searches for saddles and their ends with a learned potential, and not DFT (123 atoms): 34 s on one shared H100.", "rev-vdW-DF2 force constants of an adsorbate by finite differences in our DFT code, 3 runs (123 atoms): 728 to 1,549 s each on 16 vCPUs (AMD EPYC, Intel Xeon)."]}